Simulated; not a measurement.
{"formula": "KHClF", "space_group": "Ima2", "property": "refractive index and optical absorption", "method": {"name": "r²SCAN by independent particles, moved to HSE06's gap, without excitons, local fields, phonons or spin–orbit coupling", "program": "dft", "known_error": "In our tests on 54 crystals with direct gaps over 1.2 eV, it missed the refractive index measured below the gap by 3% on average, while Abbe numbers were about a quarter too high, and absorption near the edge was often only half the measured."}, "notes": ["The onsets rest on HSE06's gap, which is too narrow in such halides, and leave out excitons, which lower a real edge and so take back part of that error. In our tests on five, that gap lay from 1.5 eV under the measured edge of absorption to 0.3 above it.", "The remaining notes are on the crystal's structure and ground state.", "The gap of a halide in r²SCAN is typically 25 to 35% too narrow, by our tests."], "values": {"refractive_index_at_long_wavelengths": 1.5, "electronic_permittivity": 2.24, "refractive_index_at_589_nm": 1.51, "refractive_index_at_589_nm_by_polarisation": {"along a": 1.48, "along b": 1.51, "along c": 1.53}, "birefringence_at_long_wavelengths": 0.048, "birefringence_at_589_nm": 0.049, "abbe_number": 59, "onset_of_direct_absorption_at_1_per_μm_eV": 6.65, "onset_above_band_gap_eV": 0.12, "onset_of_direct_absorption_at_10_per_μm_eV": 7.72, "direct_absorption_at_589_nm_per_μm": 0, "efficiency_of_an_ideal_solar_cell_0.5_μm_thick_by_direct_absorption_percent": 0.0}, "structure": {"cell": {"a": 7.486, "b": 6.419, "c": 6.455}, "sites": [["K", "4a", 0, 0, 0], ["H", "4b", 0.25, 0.0473, 0.4224], ["Cl", "4b", 0.25, 0.633, 0.1349], ["F", "4b", 0.25, 0.1512, 0.3077]], "relaxed_in": "r²SCAN", "starting_structure": "a calculated one, made by putting other elements into a structure from the Materials Project or the Crystallography Open Database and relaxing it with the learned potential PET-OMat"}, "ground_state": {"method": "r²SCAN", "program": "dft", "energy_above_hull_meV_per_atom": 22, "magnetic_order": "none"}, "notes_on_the_results": {"notes": ["Every transition is moved up by 0.73 eV, which makes the least direct gap 6.54 eV, as in HSE06. That is also its band gap, to within 0.02 eV.", "The transition across r²SCAN's least direct gap, at Γ, is allowed: its Kane energy 2|p|²/m is 1.37 eV, as a mean over polarisations (0.00 along a, 0.00 along b and 4.1 along c).", "Some polarisation reaches 1 per μm at 6.55 eV, and at 6.89 eV all of them do, a spread of 0.34 eV. By axis, it is first reached at 6.83 eV along a, 6.89 eV along b and 6.55 eV along c.", "Up to 14 eV, the mean ε₂, smoothed by 0.1 eV, has peaks of 3.3 at 10.3 eV and 2.7 at 11.5 eV."]}, "run_times": {"this_property": ["HSE06 single point (8 atoms, 32 k-points): 10 s on 16 vCPUs (Intel Xeon).", "r²SCAN single point with independent-particle optics (8 atoms, 108 k-points, 57 bands, k·p interpolation between the k-points): 26 s on 4 vCPUs (Intel Xeon).", "r²SCAN single point with independent-particle optics (8 atoms, 108 k-points, 1 k-point for the optics, 21 empty bands): 11 s on 4 vCPUs (Intel Xeon).", "Together these used 5.1 vCPU-minutes."]}}